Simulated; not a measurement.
{"title": "Electromigration barriers: the Al vacancy on Al3Zr(110)", "crystal": {"formula": "Al3Zr", "structure": "L12", "space group": "Pm-3m (221)", "r²SCAN conventional cell's edges in Å, and its angles": [4.086, 4.086, 4.086, 90.0, 90.0, 90.0]}, "face": "An ideal cut, bare and relaxed, with no search for a reconstruction or segregation. It has Al outermost. Of this plane's 2 ideal cuts it's the lowest in r²SCAN, at the exact composition. Those cuts are all between whole layers. A face with only part of its top layer wasn't among them, and can be lower.", "method": "Plane-wave PAW DFT, in a periodic slab of 84 atoms, 8.7 Å thick, with its lowest layers held, about 15 Å of vacuum and a dipole correction, at the perfect crystal's lattice at 0 K, with no spin–orbit coupling or zero-point energy. The learned potential PET-MAD proposed the starting structures, and gives none of the values. Structures and vibrations are r²SCAN's, without spin, with 0.25 eV of Gaussian smearing and k-points about 0.26 Å⁻¹ apart. Energies are single points on an interpolated mesh that is twice as fine, extrapolated from 0.15 eV of smearing to none, each with a search for lower electronic and magnetic states at 0.27 Å⁻¹. PBEsol and RPBE take those structures, scaled to their own volumes of the crystal. The smooth cutoff's middle is 360 eV in r²SCAN and 360 eV in the others. The vibrations of the saddle of hop 1 and the saddle of hop 3 were run separately, in 5 minutes on an H100, and aren't among its listed runs.", "lab_check": "This method missed its lab check. The main method differed from 11 measured barriers of a metal's own adatom, on faces of Al, Cu, Ir, Rh and W, by 22% on average (9 too high), and gave no value for 1 more. Our limit for passing is 20%. Vacancies, formation energies and compounds' faces are unchecked.", "our_tests": "In r²SCAN, on pure metals, larger slabs moved 47 defects' easiest barriers on average by 5% of their mean size (0.29 eV at most, and 8 by over 10%), their formation energies by 10% (0.22 eV, and 22), and 39 activation energies by 4% (0.28 eV, and 7). Denser k-points moved barriers and activation energies by under 1% on average, and δD's prefactor by up to twofold. Compounds' faces weren't tested so. A search can miss a lower form or route. ", "about": "As this defect travels it carries 1 Al atom the other way. A migration barrier is the highest saddle of the lowest route found on which the defect advances without end, over the lowest form that has the same atoms, which needn't lie on that route. How much it carries depends on its number too, so the activation energy adds its formation energy, with atoms taken from or given to the bulk. That is an effective energy at 300 °C, with the chemical potentials that the bulk's single defects set at the exact composition. δD is its number per area in equilibrium, with its vibrations' entropy, times its diffusion coefficient and an atom's volume, on a terrace with no steps or thermal expansion. Neither δD nor the activation energy is given where it forms for under 0.15 eV in this slab, since a face with so cheap a defect wouldn't stay as it was cut. Rates are from classical harmonic transition-state theory, with the forms in equilibrium with each other, and are poor for barriers under about 0.15 eV. All methods use r²SCAN's vibrations of all the free atoms, in which any mode under 0.9 THz counts as that, but for a saddle's unstable one. Diffusion is that of a walk on the listed hops. A hop with no prefactor of its own takes that of r²SCAN's limiting one, and a form with no vibrations of its own takes the entropy of r²SCAN's lowest. The walk's count of parallel paths can be threefold off. The temperatures stand for a working chip, an accelerated test and the hottest step in making its wiring, at zero pressure. The current's force isn't calculated here. Lengths are in Å, volumes in Å³, charges in e and moments in μB. Bader charges are rough, and are left out where the program found their basins unstable.", "search": {"about": "The potential tried hops of near atoms of either element into an empty site, and of two in a chain where one alone fell back. The defect had to stay within about 5 Å across, with at most three further misplaced atoms or empty sites, and no deeper than 1.6 Å. That width left out its displaced neighbours. A second search, from another seed, went on from the first. It sought no saddle over 7 eV. r²SCAN screened the likely hops by single points, and refined the lowest routes by climbing-image elastic bands.", "on the potential": {"forms": 7, "elastic bands": 12}, "in r²SCAN": {"single points": 8, "relaxations": 2, "elastic bands": 5}}, "supercell": [[12.259, 0.0, 0.0], [0.0, 11.5579, 0.0], [0.0, 0.0, 24.0]], "top layers of the clean face, in r²SCAN": {"Al": {"mean Bader charge": -0.16}, "Zr": {"mean Bader charge": 0.84}}, "forms, with energies over each method's lowest": [{"form": 1, "energy, eV": {"r²SCAN": 0.0, "PBEsol": 0.0, "RPBE": 0.0}, "in r²SCAN": {"parts": [{"part": "Al vacancy", "site's depth under the top": 0.0, "neighbours": {"Al": "2 at 2.69, 1 at 2.73, 1 at 2.95, 1 at 3.07", "Zr": "2 at 2.93"}, "neighbours in the perfect cell": {"Al": "2 at 2.75, 1 at 2.79, 1 at 2.83, 1 at 2.99", "Zr": "2 at 2.93"}, "neighbours' mean Bader charges": {"Al": -0.16, "Zr": 0.9}}], "structure": {"elements, in order": "Al30Zr6Al35Zr12", "positions": [[2.0432, 1.4447, 6.5], [2.0432, 4.3342, 6.5], [0.0, 2.8895, 7.9447], [2.0432, 4.3342, 9.3895], [2.0432, 1.4447, 9.3895], [2.0432, 7.2237, 6.5], [2.0432, 10.1132, 6.5], [0.0, 8.6684, 7.9447], [2.0432, 10.1132, 9.3895], [2.0432, 7.2237, 9.3895], [6.1295, 1.4447, 6.5], [6.1295, 4.3342, 6.5], [4.0863, 2.8895, 7.9447], [6.1295, 4.3342, 9.3895], [6.1295, 1.4447, 9.3895], [6.1295, 7.2237, 6.5], [6.1295, 10.1132, 6.5], [4.0863, 8.6684, 7.9447], [6.1295, 10.1132, 9.3895], [6.1295, 7.2237, 9.3895], [10.2158, 1.4447, 6.5], [10.2158, 4.3342, 6.5], [8.1727, 2.8895, 7.9447], [10.2158, 4.3342, 9.3895], [10.2158, 1.4447, 9.3895], [10.2158, 7.2237, 6.5], [10.2158, 10.1132, 6.5], [8.1727, 8.6684, 7.9447], [10.2158, 10.1132, 9.3895], [10.2158, 7.2237, 9.3895], [0.0, 0.0, 7.9447], [0.0, 5.7789, 7.9447], [4.0863, 0.0, 7.9447], [4.0863, 5.7789, 7.9447], [8.1727, 0.0, 7.9447], [8.1727, 5.7789, 7.9447], [-0.0044, -0.0018, 10.8173], [2.0432, 1.4223, 12.2704], [2.0432, 4.3005, 12.4334], [0.0444, 2.8961, 14.0129], [2.0432, 1.3378, 15.0502], [0.0055, 5.7792, 10.8516], [2.0432, 7.2427, 12.3432], [2.0432, 10.0798, 12.3101], [0.0113, 8.6913, 13.9376], [2.0432, 10.079, 15.1259], [2.0433, 7.3548, 15.1722], [4.0907, -0.0018, 10.8174], [6.1306, 1.4867, 12.3346], [6.1257, 4.3338, 12.331], [4.0418, 2.8962, 14.0128], [6.0834, 4.2789, 15.1307], [6.1504, 1.4564, 15.1161], [4.0809, 5.7792, 10.8516], [6.1304, 7.2444, 12.3329], [6.1314, 10.0921, 12.3172], [4.0752, 8.6913, 13.9375], [6.1227, 10.0805, 15.1399], [6.1057, 7.2872, 15.1574], [8.1727, 0.0043, 10.8239], [10.2147, 1.4866, 12.3347], [10.2197, 4.3338, 12.3311], [8.1726, 2.8872, 13.9609], [10.2619, 4.2789, 15.1307], [10.1948, 1.4563, 15.1161], [8.1726, 5.7801, 10.8461], [10.2149, 7.2444, 12.3328], [10.2139, 10.092, 12.3171], [8.1725, 8.6708, 13.9754], [10.2226, 10.0804, 15.1398], [10.2394, 7.2873, 15.1571], [0.0072, 2.8952, 10.9027], [-0.0083, 0.0007, 13.6426], [-0.0011, 8.6617, 10.8699], [0.0123, 5.8114, 13.7051], [4.0792, 2.8952, 10.9025], [4.0947, 0.0008, 13.6426], [4.0874, 8.6616, 10.8699], [4.0741, 5.8114, 13.705], [8.1727, 2.8951, 10.8819], [8.1726, -0.0014, 13.6478], [8.1727, 8.6631, 10.8804], [8.1727, 5.7824, 13.7008]]}}}], "hops, with energies likewise": [{"hop": 1, "from form": 1, "to form": 1, "moves": ["Al goes 3.1 Å, from Al's site to Al's site"], "saddle, eV": {"r²SCAN": 0.77, "PBEsol": 0.85, "RPBE": 0.75}, "r²SCAN Vineyard prefactor from form 1, THz": 7.8}, {"hop": 2, "from form": 1, "to form": 1, "moves": ["Al goes 2.64 Å, from Al's site to Al's site", "Al goes 2.64 Å, from Al's site to Al's site"], "saddle, eV": {"r²SCAN": 0.98, "PBEsol": 0.99, "RPBE": 0.88}, "r²SCAN Vineyard prefactor from form 1, THz": 12.0}, {"hop": 3, "from form": 1, "to form": 1, "moves": ["Al goes 5.03 Å, from Al's site to Al's site"], "saddle, eV": {"r²SCAN": 1.07, "PBEsol": 1.12, "RPBE": 0.92}, "r²SCAN Vineyard prefactor from form 1, THz": 15.0}, {"hop": 4, "from form": 1, "to form": 1, "moves": ["Al goes 3.15 Å, from Al's site to Al's site"], "saddle, eV": {"r²SCAN": 1.13, "PBEsol": 0.93, "RPBE": 0.94}, "r²SCAN Vineyard prefactor from form 1, THz": 6.3}], "directions": {"along [001]": {"the hops in one period of r²SCAN's route, each in some orientation and sense": [2], "limiting hop": {"r²SCAN": 2, "PBEsol": 2, "RPBE": 2}, "migration barrier, eV": {"r²SCAN": 0.98, "PBEsol": 0.99, "RPBE": 0.88, "spread": "0.11 eV, or 11% of their mean size"}, "activation energy, with its formation, eV": {"r²SCAN": 1.36, "PBEsol": 1.4, "RPBE": 1.16, "spread": "0.24 eV, or 18% of their mean size"}, "rates": {"r²SCAN unstable mode, i THz": 2.3, "r²SCAN Vineyard prefactor from form 1, in the fixed cell, THz": 12.0, "log10 of the passages over one such saddle each way, per second, over the number of defects in the lowest form": {"100 °C": {"r²SCAN": -0.1, "PBEsol": -0.3, "RPBE": 1.1, "spread": 1.4}, "300 °C": {"r²SCAN": 4.5, "PBEsol": 4.3, "RPBE": 5.3, "spread": 1.0}, "400 °C": {"r²SCAN": 5.7, "PBEsol": 5.6, "RPBE": 6.4, "spread": 0.8}}}, "log10 of the defect's own diffusion coefficient at 300 °C, in cm²/s": {"r²SCAN": -10.2, "PBEsol": -10.4, "RPBE": -9.3}, "log10 of δD, in cm³/s": {"100 °C": {"r²SCAN": -28.2, "PBEsol": -28.8, "RPBE": -25.5, "spread": 3.3}, "300 °C": {"r²SCAN": -21.7, "PBEsol": -22.2, "RPBE": -19.9, "spread": 2.3}, "400 °C": {"r²SCAN": -19.9, "PBEsol": -20.4, "RPBE": -18.4, "spread": 2.0}}, "limiting saddle, in r²SCAN": {"moving atoms": [{"element": "Al", "off the straight line": 0.16, "neighbours": {"Al": "1 at 2.59, 1 at 2.71, 1 at 2.82, 1 at 2.90, 1 at 3.33", "Zr": "1 at 2.81"}}, {"element": "Al", "off the straight line": 0.16, "neighbours": {"Al": "1 at 2.59, 1 at 2.71, 1 at 2.82, 1 at 2.90, 1 at 3.33", "Zr": "1 at 2.81"}}], "structure": {"elements, in order": "Al30Zr6Al35Zr12", "positions": [[2.0432, 1.4447, 6.5], [2.0432, 4.3342, 6.5], [0.0, 2.8895, 7.9447], [2.0432, 4.3342, 9.3895], [2.0432, 1.4447, 9.3895], [2.0432, 7.2237, 6.5], [2.0432, 10.1132, 6.5], [0.0, 8.6684, 7.9447], [2.0432, 10.1132, 9.3895], [2.0432, 7.2237, 9.3895], [6.1295, 1.4447, 6.5], [6.1295, 4.3342, 6.5], [4.0863, 2.8895, 7.9447], [6.1295, 4.3342, 9.3895], [6.1295, 1.4447, 9.3895], [6.1295, 7.2237, 6.5], [6.1295, 10.1132, 6.5], [4.0863, 8.6684, 7.9447], [6.1295, 10.1132, 9.3895], [6.1295, 7.2237, 9.3895], [10.2158, 1.4447, 6.5], [10.2158, 4.3342, 6.5], [8.1727, 2.8895, 7.9447], [10.2158, 4.3342, 9.3895], [10.2158, 1.4447, 9.3895], [10.2158, 7.2237, 6.5], [10.2158, 10.1132, 6.5], [8.1727, 8.6684, 7.9447], [10.2158, 10.1132, 9.3895], [10.2158, 7.2237, 9.3895], [0.0, 0.0, 7.9447], [0.0, 5.7789, 7.9447], [4.0863, 0.0, 7.9447], [4.0863, 5.7789, 7.9447], [8.1727, 0.0, 7.9447], [8.1727, 5.7789, 7.9447], [0.0, 0.0167, 10.8356], [2.0623, 1.4894, 12.3663], [2.0391, 4.3749, 12.2606], [1.4096, 3.6719, 14.8011], [2.1672, 1.2276, 15.1785], [0.0, 5.7866, 10.8386], [2.0415, 7.26, 12.3397], [2.0376, 10.1046, 12.3194], [0.0001, 8.7236, 13.9099], [2.0504, 10.0542, 15.1288], [1.9981, 7.3392, 15.1698], [4.0847, -0.0018, 10.8175], [6.1295, 1.4706, 12.3196], [6.1295, 4.3215, 12.3521], [4.0687, 2.8389, 13.9929], [6.1295, 4.2579, 15.1415], [6.1296, 1.432, 15.1278], [4.0921, 5.7771, 10.855], [6.1295, 7.2033, 12.3495], [6.1295, 10.0509, 12.3007], [4.0811, 8.6343, 13.9553], [6.1295, 10.0044, 15.1263], [6.1295, 7.2021, 15.1577], [8.1743, -0.0018, 10.8174], [10.1967, 1.4893, 12.3663], [10.22, 4.3749, 12.2605], [8.1904, 2.8388, 13.9928], [10.8492, 3.672, 14.8009], [10.0919, 1.2275, 15.1784], [8.1668, 5.7771, 10.8549], [10.2175, 7.26, 12.3396], [10.2214, 10.1047, 12.3192], [8.178, 8.6343, 13.9554], [10.2086, 10.0542, 15.129], [10.261, 7.339, 15.1697], [0.0, 2.8856, 10.9031], [0.0, 0.037, 13.6712], [0.0, 8.6823, 10.8617], [0.0, 5.8347, 13.6862], [4.0928, 2.8934, 10.8849], [4.1385, -0.0485, 13.6294], [4.0858, 8.6554, 10.8738], [4.0236, 5.7448, 13.7296], [8.1662, 2.8934, 10.8849], [8.1205, -0.0486, 13.6293], [8.1732, 8.6554, 10.8738], [8.2355, 5.7447, 13.7295]]}}}, "across [001]": {"the hops in one period of r²SCAN's route, each in some orientation and sense": [4, 1], "limiting hop": {"r²SCAN": 4, "PBEsol": 4, "RPBE": 4}, "migration barrier, eV": {"r²SCAN": 1.13, "PBEsol": 0.93, "RPBE": 0.94, "spread": "0.19 eV, or 19% of their mean size"}, "activation energy, with its formation, eV": {"r²SCAN": 1.51, "PBEsol": 1.34, "RPBE": 1.22, "spread": "0.29 eV, or 22% of their mean size"}, "rates": {"r²SCAN unstable mode, i THz": 3.5, "r²SCAN Vineyard prefactor from form 1, in the fixed cell, THz": 6.3, "log10 of the passages over one such saddle each way, per second, over the number of defects in the lowest form": {"100 °C": {"r²SCAN": -2.4, "PBEsol": 0.2, "RPBE": 0.1, "spread": 2.6}, "300 °C": {"r²SCAN": 2.9, "PBEsol": 4.6, "RPBE": 4.5, "spread": 1.7}, "400 °C": {"r²SCAN": 4.4, "PBEsol": 5.8, "RPBE": 5.7, "spread": 1.4}}}, "log10 of the defect's own diffusion coefficient at 300 °C, in cm²/s": {"r²SCAN": -11.9, "PBEsol": -10.2, "RPBE": -10.3}, "log10 of δD, in cm³/s": {"100 °C": {"r²SCAN": -30.5, "PBEsol": -28.3, "RPBE": -26.6, "spread": 3.9}, "300 °C": {"r²SCAN": -23.3, "PBEsol": -22.0, "RPBE": -20.9, "spread": 2.4}, "400 °C": {"r²SCAN": -21.4, "PBEsol": -20.3, "RPBE": -19.3, "spread": 2.1}}, "limiting saddle, in r²SCAN": {"moving atoms": [{"element": "Al", "off the straight line": 0.15, "neighbours": {"Zr": "2 at 2.74", "Al": "2 at 3.23"}, "Bader charge": 0.03}], "structure": {"elements, in order": "Al30Zr6Al35Zr12", "positions": [[2.0432, 1.4447, 6.5], [2.0432, 4.3342, 6.5], [0.0, 2.8895, 7.9447], [2.0432, 4.3342, 9.3895], [2.0432, 1.4447, 9.3895], [2.0432, 7.2237, 6.5], [2.0432, 10.1132, 6.5], [0.0, 8.6684, 7.9447], [2.0432, 10.1132, 9.3895], [2.0432, 7.2237, 9.3895], [6.1295, 1.4447, 6.5], [6.1295, 4.3342, 6.5], [4.0863, 2.8895, 7.9447], [6.1295, 4.3342, 9.3895], [6.1295, 1.4447, 9.3895], [6.1295, 7.2237, 6.5], [6.1295, 10.1132, 6.5], [4.0863, 8.6684, 7.9447], [6.1295, 10.1132, 9.3895], [6.1295, 7.2237, 9.3895], [10.2158, 1.4447, 6.5], [10.2158, 4.3342, 6.5], [8.1727, 2.8895, 7.9447], [10.2158, 4.3342, 9.3895], [10.2158, 1.4447, 9.3895], [10.2158, 7.2237, 6.5], [10.2158, 10.1132, 6.5], [8.1727, 8.6684, 7.9447], [10.2158, 10.1132, 9.3895], [10.2158, 7.2237, 9.3895], [0.0, 0.0, 7.9447], [0.0, 5.7789, 7.9447], [4.0863, 0.0, 7.9447], [4.0863, 5.7789, 7.9447], [8.1727, 0.0, 7.9447], [8.1727, 5.7789, 7.9447], [-0.002, 0.0, 10.8235], [2.0432, 1.4419, 12.2858], [2.0432, 4.3245, 12.4376], [0.0617, 2.9155, 14.0417], [2.0432, 1.3669, 15.0631], [0.0049, 5.779, 10.8192], [2.0432, 7.2334, 12.4376], [2.0432, 10.1161, 12.2859], [0.0618, 8.6425, 14.0418], [2.0432, 10.191, 15.0631], [2.0432, 5.779, 15.3182], [4.0884, 0.0, 10.8235], [6.1293, 1.4763, 12.3315], [6.1617, 4.3099, 12.3036], [4.0247, 2.9155, 14.0417], [6.1106, 4.2601, 15.1188], [6.1491, 1.4676, 15.1211], [4.0814, 5.779, 10.8192], [6.1617, 7.248, 12.3036], [6.1293, 10.0816, 12.3315], [4.0246, 8.6425, 14.0417], [6.1491, 10.0904, 15.121], [6.1106, 7.2979, 15.1188], [8.1727, 0.0, 10.8242], [10.216, 1.4763, 12.3315], [10.1836, 4.3099, 12.3036], [8.1727, 2.8796, 13.9386], [10.2347, 4.2601, 15.1188], [10.1962, 1.4676, 15.121], [8.1727, 5.779, 10.8351], [10.1836, 7.248, 12.3036], [10.2161, 10.0816, 12.3315], [8.1726, 8.6783, 13.9386], [10.1962, 10.0904, 15.121], [10.2347, 7.2979, 15.1188], [0.0081, 2.9035, 10.9107], [-0.0104, 0.0001, 13.6566], [0.0081, 8.6545, 10.9107], [-0.1052, 5.779, 13.6189], [4.0783, 2.9035, 10.9107], [4.0967, 0.0001, 13.6566], [4.0783, 8.6544, 10.9106], [4.1916, 5.779, 13.6189], [8.1727, 2.8803, 10.8665], [8.1727, 0.0, 13.6456], [8.1727, 8.6776, 10.8665], [8.1726, 5.779, 13.7]]}}}}, "for reference, copper's vacancy on (111), calculated alike": {"migration barrier, eV": {"r²SCAN": 0.74, "PBEsol": 0.75, "RPBE": 0.63}, "activation energy, with its formation, eV": {"r²SCAN": 1.61, "PBEsol": 1.68, "RPBE": 1.35}}, "run_times": ["r²SCAN relaxation of the crystal, and its stresses in each functional, in the DFT code (4 atoms): 23 s on 16 vCPUs (AMD EPYC).", "r²SCAN relaxation of the clean face in the DFT code (14 atoms): 7 s on 16 vCPUs (AMD EPYC).", "r²SCAN relaxation, 3 runs (83 to 84 atoms): 8 to 14 s each on one H100.", "r²SCAN single point, with a search for lower electronic states, in the DFT code, 6 runs (83 to 84 atoms): 17 to 31 s each on one H100.", "PBEsol single point, with a search for lower electronic states, in the DFT code, 6 runs (83 to 84 atoms): 12 to 25 s each on one H100.", "RPBE single point, with a search for lower electronic states, in the DFT code, 6 runs (83 to 84 atoms): 13 to 20 s each on one H100.", "r²SCAN vibrations in the DFT code (84 atoms): 24 s on one H100.", "search for forms and paths on a learned potential, 2 runs (83 atoms): 174 to 319 s each on 16 vCPUs (AMD EPYC, Intel Xeon).", "r²SCAN single points on proposed structures in the DFT code, 3 runs (83 atoms): 11 to 12 s each on one H100.", "r²SCAN climbing-image elastic band in the DFT code, 5 runs (83 atoms): 18 to 38 s each on one H100.", "r²SCAN vibrations, for some of the atoms, in the DFT code, 6 runs (83 atoms): 40 to 80 s each on one H100."]}